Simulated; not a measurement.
{"formula": "Mg48Si34O85(OH)62", "space_group": "Pm", "property": "a calculation that gave no result", "of": "relaxed structure and ground state", "method": {"name": "HSEsol", "program": "dft", "in_general": "The crystal is relaxed with density functional theory in a plane-wave PAW code, using HSEsol, a hybrid of PBEsol with a quarter of exact exchange at short range, with spin. DFT starts from a learned potential's guess (PET-MAD or PET-OMat) where that lies near the starting structure, and from the starting structure too where the guess goes far. A few collinear magnetic orders are tried wherever a moment survives, and the relaxation keeps the starting symmetry unless such an order lowers it. All this is at 0 K, for perfectly ordered crystals, without zero-point energy, spin–orbit coupling, a Hubbard U or long-range dispersion forces. Here r²SCAN relaxes each crystal first and searches its magnetic orders. HSEsol then relaxes it again on a coarser k-mesh, and its energy is corrected to the usual mesh by the change that r²SCAN shows between the two. In HSE06, where we tested it, that leaves an error of about 2 meV per atom in an insulator, and up to 20 in a metal. Where both functionals give a crystal no moments and a gap of over 0.15 eV, and r²SCAN shows that the coarser mesh displaces its structure, that is corrected in the same way."}, "notes": ["Its times may leave out other runs that it had begun."], "structure": {"relaxed_in": null, "starting_structure": "a measured one from the Crystallography Open Database", "before_relaxation": {"space_group": "Pm", "cell": {"a": 7.263, "b": 9.251, "c": 43.505, "beta": 91.32}, "sites": [["Mg", "1a", 0, 0, 0], ["Mg", "1a", 0.0065, 0, 0.2498], ["Mg", "1a", 0.0219, 0, 0.1245], ["Mg", "1a", 0.8448, 0, 0.6256], ["Mg", "1a", 0.8573, 0, 0.5014], ["Mg", "1a", 0.8692, 0, 0.7502], ["Mg", "1a", 0.9219, 0, 0.3759], ["Mg", "1a", 0.9344, 0, 0.8756], ["Mg", "1b", 0.0139, 0.5, 0.0623], ["Mg", "1b", 0.0186, 0.5, 0.1872], ["Mg", "1b", 0.8453, 0.5, 0.5637], ["Mg", "1b", 0.8519, 0.5, 0.6878], ["Mg", "1b", 0.8815, 0.5, 0.4389], ["Mg", "1b", 0.8974, 0.5, 0.813], ["Mg", "1b", 0.9692, 0.5, 0.3127], ["Mg", "1b", 0.9721, 0.5, 0.9379], ["Mg", "2c", 0.0014, 0.3338, 0.2498], ["Mg", "2c", 0.0011, 0.3336, 0.9999], ["Mg", "2c", 0.014, 0.1661, 0.0622], ["Mg", "2c", 0.0161, 0.1661, 0.1872], ["Mg", "2c", 0.0194, 0.3332, 0.1244], ["Mg", "2c", 0.8447, 0.3335, 0.6253], ["Mg", "2c", 0.8459, 0.1667, 0.5635], ["Mg", "2c", 0.8517, 0.1667, 0.6877], ["Mg", "2c", 0.8559, 0.3336, 0.5012], ["Mg", "2c", 0.8681, 0.3334, 0.75], ["Mg", "2c", 0.8794, 0.1657, 0.4388], ["Mg", "2c", 0.8963, 0.166, 0.8128], ["Mg", "2c", 0.921, 0.3336, 0.376], ["Mg", "2c", 0.9345, 0.3334, 0.8757], ["Mg", "2c", 0.9686, 0.1669, 0.3129], ["Mg", "2c", 0.9715, 0.1661, 0.9382], ["H", "1a", 0.1405, 0, 0.5445], ["H", "1a", 0.1405, 0, 0.6676], ["H", "1a", 0.1755, 0, 0.4204], ["H", "1a", 0.1815, 0, 0.7905], ["H", "1a", 0.2265, 0, 0.9153], ["H", "1a", 0.2555, 0, 0.2949], ["H", "1a", 0.2765, 0, 0.0413], ["H", "1a", 0.2845, 0, 0.1673], ["H", "1a", 0.5725, 0, 0.5842], ["H", "1a", 0.5845, 0, 0.7096], ["H", "1a", 0.5985, 0, 0.4579], ["H", "1a", 0.6355, 0, 0.8355], ["H", "1a", 0.6605, 0, 0.3304], ["H", "1a", 0.6875, 0, 0.9601], ["H", "1a", 0.7175, 0, 0.206], ["H", "1a", 0.7265, 0, 0.0832], ["H", "1b", 0.1325, 0.5, 0.6066], ["H", "1b", 0.1525, 0.5, 0.4822], ["H", "1b", 0.1535, 0.5, 0.729], ["H", "1b", 0.2105, 0.5, 0.8528], ["H", "1b", 0.2135, 0.5, 0.3575], ["H", "1b", 0.2605, 0.5, 0.9781], ["H", "1b", 0.2765, 0.5, 0.2302], ["H", "1b", 0.2845, 0.5, 0.1045], ["H", "1b", 0.5745, 0.5, 0.6464], ["H", "1b", 0.5785, 0.5, 0.521], ["H", "1b", 0.6095, 0.5, 0.7728], ["H", "1b", 0.6285, 0.5, 0.3937], ["H", "1b", 0.6535, 0.5, 0.8976], ["H", "1b", 0.6925, 0.5, 0.2674], ["H", "1b", 0.7105, 0.5, 0.0217], ["H", "1b", 0.7255, 0.5, 0.145], ["H", "2c", 0.2295, 0.3324, 0.9156], ["H", "2c", 0.2495, 0.3331, 0.295], ["H", "2c", 0.2625, 0.1679, 0.9787], ["H", "2c", 0.2785, 0.333, 0.0418], ["H", "2c", 0.2795, 0.1669, 0.2303], ["H", "2c", 0.2815, 0.333, 0.1671], ["H", "2c", 0.2845, 0.1688, 0.1042], ["H", "2c", 0.5745, 0.1671, 0.5208], ["H", "2c", 0.5755, 0.3332, 0.5842], ["H", "2c", 0.5765, 0.1661, 0.6468], ["H", "2c", 0.5835, 0.3339, 0.7097], ["H", "2c", 0.5995, 0.332, 0.4584], ["H", "2c", 0.6035, 0.1664, 0.7729], ["H", "2c", 0.6245, 0.167, 0.3941], ["H", "2c", 0.6355, 0.3321, 0.8356], ["Si", "2c", 0.2237, 0.1664, 0.6068], ["Si", "2c", 0.2259, 0.3341, 0.5465], ["Si", "2c", 0.2276, 0.334, 0.6672], ["Si", "2c", 0.2363, 0.1654, 0.487], ["Si", "2c", 0.2411, 0.1661, 0.7277], ["Si", "2c", 0.2642, 0.3342, 0.4275], ["Si", "2c", 0.2656, 0.3336, 0.7876], ["Si", "2c", 0.3015, 0.1654, 0.8468], ["Si", "2c", 0.3011, 0.1663, 0.3674], ["Si", "2c", 0.5653, 0.1646, 0.9033], ["Si", "2c", 0.5739, 0.3353, 0.3224], ["Si", "2c", 0.605, 0.3339, 0.9627], ["Si", "2c", 0.6117, 0.1656, 0.2631], ["Si", "2c", 0.624, 0.1663, 0.0222], ["Si", "2c", 0.6313, 0.3332, 0.2032], ["Si", "2c", 0.6352, 0.3326, 0.0825], ["Si", "2c", 0.6374, 0.1655, 0.1428], ["O", "1a", 0.0028, 0, 0.5445], ["O", "1a", 0.0045, 0, 0.6676], ["O", "1a", 0.0376, 0, 0.4204], ["O", "1a", 0.0417, 0, 0.7905], ["O", "1a", 0.0889, 0, 0.9153], ["O", "1a", 0.116, 0, 0.2949], ["O", "1a", 0.1405, 0, 0.0413], ["O", "1a", 0.1491, 0, 0.1673], ["O", "1a", 0.3033, 0, 0.6045], ["O", "1a", 0.3166, 0, 0.4851], ["O", "1a", 0.3227, 0, 0.7249], ["O", "1a", 0.3697, 0, 0.8394], ["O", "1a", 0.3748, 0, 0.3688], ["O", "1a", 0.4905, 0, 0.9124], ["O", "1a", 0.5205, 0, 0.2613], ["O", "1a", 0.5505, 0, 0.1436], ["O", "1a", 0.5535, 0, 0.0225], ["O", "1a", 0.7071, 0, 0.5842], ["O", "1a", 0.7215, 0, 0.7096], ["O", "1a", 0.7366, 0, 0.4579], ["O", "1a", 0.7726, 0, 0.8355], ["O", "1a", 0.7987, 0, 0.3304], ["O", "1a", 0.8263, 0, 0.9601], ["O", "1a", 0.856, 0, 0.206], ["O", "1a", 0.8641, 0, 0.0832], ["O", "1b", 0.0136, 0.5, 0.4822], ["O", "1b", 0.0164, 0.5, 0.729], ["O", "1b", 0.0731, 0.5, 0.8528], ["O", "1b", 0.0749, 0.5, 0.3575], ["O", "1b", 0.1242, 0.5, 0.9781], ["O", "1b", 0.1383, 0.5, 0.2302], ["O", "1b", 0.1491, 0.5, 0.1045], ["O", "1b", 0.3058, 0.5, 0.5451], ["O", "1b", 0.3102, 0.5, 0.6655], ["O", "1b", 0.3417, 0.5, 0.7827], ["O", "1b", 0.3438, 0.5, 0.4268], ["O", "1b", 0.4635, 0.5, 0.3174], ["O", "1b", 0.5265, 0.5, 0.9648], ["O", "1b", 0.5485, 0.5, 0.2056], ["O", "1b", 0.5545, 0.5, 0.0827], ["O", "1b", 0.711, 0.5, 0.6464], ["O", "1b", 0.716, 0.5, 0.521], ["O", "1b", 0.7479, 0.5, 0.7728], ["O", "1b", 0.7666, 0.5, 0.3937], ["O", "1b", 0.7926, 0.5, 0.8976], ["O", "1b", 0.8311, 0.5, 0.2674], ["O", "1b", 0.8494, 0.5, 0.0217], ["O", "1b", 0.863, 0.5, 0.145], ["O", "1b", 0.9961, 0.5, 0.6066], ["O", "2c", 0.003, 0.166, 0.6064], ["O", "2c", 0.0105, 0.3344, 0.5449], ["O", "2c", 0.014, 0.3332, 0.6681], ["O", "2c", 0.0183, 0.1665, 0.4834], ["O", "2c", 0.0206, 0.1664, 0.7293], ["O", "2c", 0.0428, 0.3328, 0.4215], ["O", "2c", 0.0468, 0.3329, 0.791], ["O", "2c", 0.0773, 0.1677, 0.3579], ["O", "2c", 0.0812, 0.168, 0.8536], ["O", "2c", 0.0902, 0.3324, 0.9156], ["O", "2c", 0.1121, 0.3331, 0.295], ["O", "2c", 0.1232, 0.1679, 0.9787], ["O", "2c", 0.1378, 0.1669, 0.2303], ["O", "2c", 0.1419, 0.333, 0.0418], ["O", "2c", 0.1466, 0.333, 0.1671], ["O", "2c", 0.1499, 0.1688, 0.1042], ["O", "2c", 0.307, 0.2624, 0.5773], ["O", "2c", 0.3106, 0.2381, 0.638], ["O", "2c", 0.3122, 0.2409, 0.5179], ["O", "2c", 0.3208, 0.2614, 0.6985], ["O", "2c", 0.3246, 0.2598, 0.4596], ["O", "2c", 0.3348, 0.233, 0.7588], ["O", "2c", 0.3638, 0.2664, 0.8179], ["O", "2c", 0.3855, 0.2453, 0.4027], ["O", "2c", 0.4425, 0.2237, 0.8748], ["O", "2c", 0.4725, 0.2343, 0.3458], ["O", "2c", 0.5034, 0.2647, 0.9323], ["O", "2c", 0.5158, 0.262, 0.2889], ["O", "2c", 0.5359, 0.247, 0.9923], ["O", "2c", 0.5441, 0.2375, 0.2306], ["O", "2c", 0.5508, 0.2533, 0.0511], ["O", "2c", 0.5533, 0.2586, 0.1709], ["O", "2c", 0.5568, 0.244, 0.1112], ["O", "2c", 0.7079, 0.3332, 0.5842], ["O", "2c", 0.7115, 0.1661, 0.6468], ["O", "2c", 0.7136, 0.1671, 0.5208], ["O", "2c", 0.7211, 0.3339, 0.7097], ["O", "2c", 0.7383, 0.332, 0.4584], ["O", "2c", 0.7434, 0.1664, 0.7729], ["O", "2c", 0.7616, 0.167, 0.3941], ["O", "2c", 0.7718, 0.3321, 0.8356], ["O", "2c", 0.7912, 0.1664, 0.8978], ["O", "2c", 0.7923, 0.3322, 0.3305], ["O", "2c", 0.825, 0.3338, 0.9604], ["O", "2c", 0.8309, 0.1652, 0.2679], ["O", "2c", 0.8511, 0.167, 0.0217], ["O", "2c", 0.8588, 0.333, 0.206], ["O", "2c", 0.8642, 0.1667, 0.1446], ["O", "2c", 0.8661, 0.3326, 0.0832]]}}, "notes_on_the_results": {"notes": ["For this cell, the hybrid's levels need more than 48 GiB of memory, and no run with more gave a result here."]}, "run_times": {"this_calculation": ["The learned potential PET-MAD, first guess at the structure, which DFT may not use (291 atoms): 5.5 min on 4 vCPUs (AMD EPYC).", "r²SCAN single point, 4 runs (291 atoms): from 3.6 min (8 k-points, spin-polarised) to 4.4 min (20 k-points) on 16 vCPUs, summing to 16 min.", "r²SCAN relaxation, 3 runs (291 atoms): from 95 s (8 k-points, 2 steps) to 9.8 min (9 k-points, 8 steps) on 16 vCPUs, summing to 19 min.", "The DFT code, check of an input that wasn't run, unfinished: 5.2 min on 32 vCPUs (Intel Xeon).", "Together these used 13 vCPU-hours."]}}